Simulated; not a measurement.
{"formula": "K2Sc2SnS6", "space_group": "C2/m", "property": "relaxed structure and formation energy", "method": {"name": "r²SCAN+rVV10", "program": "dft"}, "notes": ["A learned potential took the relaxation's first steps, and DFT finished it. No distortion of lower symmetry was looked for, except any that an order of spins or orbitals brings, so the crystal may be unstable against one.", "The values with spin–orbit coupling rest on a further run, with no atom moved. All the others leave it out.", "The hull is built from a list of measured and predicted phases of these elements, in the same method. Most of those were relaxed by a learned potential and then loosely by DFT, which in a few left the potential's cell as it was.", "In our tests the cohesive energies of 22 transition metals missed by 0.4 eV per atom on average, and a compound carries its elements' errors in proportion.", "A label such as S1 counts that element's sites, in the structure's order.", "Our list of phases has no other structure of this formula, so none was compared.", "The gap in r²SCAN+rVV10 is typically 20 to 30% too narrow, by our tests."], "structure": {"cell": {"a": 6.482, "b": 11.248, "c": 7.751, "beta": 106.41}, "sites": [["K", "4g", 0, 0.168, 0], ["Sc", "4h", 0, 0.3326, 0.5], ["Sn", "2c", 0, 0, 0.5], ["S", "4i", 0.2644, 0, 0.3093], ["S", "8j", 0.2308, 0.1649, 0.692]], "relaxed_in": "r²SCAN+rVV10", "before_relaxation": {"source": "a calculated one from the Alexandria database", "space_group": "C2/m", "cell": {"a": 6.537, "b": 11.361, "c": 7.867, "beta": 106.19}, "sites": [["K", "4g", 0, 0.1672, 0], ["Sc", "4h", 0, 0.3321, 0.5], ["Sn", "2c", 0, 0, 0.5], ["S", "4i", 0.266, 0, 0.3118], ["S", "8j", 0.2303, 0.1659, 0.6898]]}}, "values": {"formation_energy_eV_per_atom": -1.635, "energy_above_hull_meV_per_atom": 7, "cohesive_energy_eV_per_atom": 4.56, "band_gap_eV": 1.57, "gap_is_direct": false, "least_direct_gap_eV": 2.05, "density_g_per_cm3": 2.94, "volume_Å3_per_atom": 24.64, "magnetic_order": "none", "formation_energy_with_spin_orbit_eV_per_atom": -1.633, "band_gap_with_spin_orbit_eV": 1.55, "least_direct_gap_with_spin_orbit_eV": 2.03, "dimensions_of_bonding": 3, "is_polar": false, "nearest_neighbours_Å": {"Sn–S": 2.56, "Sc–S": 2.59, "K–S": 3.15}, "neighbours": {"K": "6 S (4 at 3.15 and 2 at 3.16 Å)", "Sc": "6 S (2 at 2.59, 2 at 2.60 and 2 at 2.61 Å) [ScS₆ octahedron, angles 86 to 93°]", "Sn": "6 S (2 at 2.56 and 4 at 2.58 Å) [SnS₆ octahedron]", "S1": "1 Sn at 2.56 Å, 2 Sc at 2.61 Å and 2 K at 3.15 Å", "S2": "1 Sn at 2.58 Å, 2 Sc at 2.59 and 2.60 Å and 2 K at 3.15 and 3.16 Å"}, "shortest_distances_of_other_pairs_Å": {"K–K": 3.73, "Sc–Sc": 3.74, "Sc–Sn": 3.74}, "lowest_mixture_of_other_formulas": [{"formula": "KScSnS4", "space_group": "P2_1/m", "share_of_atoms": 0.636, "formation_energy_eV_per_atom": -1.405, "structure_is_from": "our own calculations"}, {"formula": "KScS2", "space_group": "R-3m", "share_of_atoms": 0.364, "formation_energy_eV_per_atom": -2.056}], "energy_above_that_mixture_meV_per_atom": 7}, "notes_on_the_results": {"notes": ["Through its 6 S, Sc shares edges with 3 Sc and 3 Sn. Through its 6 S, Sn shares edges with 6 Sc. That count leaves out K.", "The formation energy is relative to bcc K, hcp Sc (ferromagnetic in r²SCAN+rVV10, unlike the real metal; the moments lower that metal by about 40 meV per Sc atom), grey Sn and orthorhombic S₈.", "The relaxed crystal is itself among the listed phases, one from Alexandria.", "No moments survive from a start with parallel spins.", "The band gap is indirect, from Γ to a point near k = (0.33, 1, −0.2). The least direct gap lies at the zone-boundary point k = (0, 0, 0.5). Here k is in the reciprocal axes of the conventional cell."], "on_the_method": {"known_error": "On compounds with a large volume per atom in our tests, it missed measured formation enthalpies by 0.06 eV per atom and volumes by 1.7% on average. Its competing phases and elements may have used any of our builds. Put on one zero, their energies agreed within 0.13 meV per atom in nine of ten, but about one magnetic run in fifty ended in another state."}}, "run_times": {"relaxation_and_ground_state": ["The learned potential PET-MAD, first guess at the structure, which DFT may not use (11 atoms): 11 s on 4 vCPUs (Intel Xeon).", "r²SCAN+rVV10 single point, 2 runs (11 atoms): 6 s (3×3×3 k-mesh) and 12 s (40 k-points, spin-polarised) on 4 vCPUs (AMD EPYC).", "r²SCAN+rVV10 single point (11 atoms, 180 k-points): 6 s on 16 vCPUs (AMD EPYC).", "r²SCAN+rVV10 relaxation (11 atoms, 40 k-points, 5 steps): 8 s on 16 vCPUs (AMD EPYC).", "r²SCAN+rVV10 single point with band energies (11 atoms, 40 k-points, bands at 109 k-points): 9 s on 16 vCPUs (Intel Xeon).", "r²SCAN+rVV10 single point with band energies (11 atoms, 40 k-points, bands at 36 k-points): 13 s on 4 vCPUs (AMD EPYC).", "r²SCAN+rVV10+SOC single point with band energies (11 atoms, 3×3×3 k-mesh, bands at 13 k-points): 6 s on 16 vCPUs (AMD EPYC).", "Together these used 11 vCPU-minutes."]}}